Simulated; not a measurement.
{"material": "amorphous Hf₅₆Zr₃₃La₁₁ oxide", "family": "amorphous high-κ oxides", "design": {"base": "Hf", "second": "Zr", "second_percent": 33, "third": "La", "third_percent": 11, "fourth": null, "fourth_percent": 0, "nitrogen": 0}, "nominal_atomic_percent": {"Hf": 19.02, "La": 3.74, "O": 66.04, "Zr": 11.21}, "method": "One cell of this glass, which learned potentials quenched from the melt and DFT then relaxed. One cell's values scatter about the glass's. Springs kept the hot anions from pairing. So fast a quench leaves more disorder than a real glass has, and the composition may really crystallise or unmix. VASP then calculated the cells in r²SCAN+rVV10 at one k-point, without spin. A cell counts as relaxed if no force is over 0.15 eV/Å. A learned potential proposes how the ions follow a strain or a field, and directions in which it slides are pinned. That can leave one cell's modulus a fifth too high. The moduli are Voigt's averages, an upper bound. Neighbours are counted within 1.32 times the cation's usual distance to its three nearest anions, and their means are over the cations. The mean bond length averages each kind of bond's median. The formation energy is from the elements' crystals and molecules, whose runs had their own cutoff and k-meshes, with no correction. The electrons' responses are plain r²SCAN's. The spectrum is of independent electrons on a finer mesh, with the empty bands raised by HSE06's shift. Tauc's line is fitted where α is 30,000 to 200,000 per cm, and no gap is given where it ends well below the cells' lowest transitions. The index is at 633 nm, from ε∞ in a finite field, with that spectrum's dispersion.", "check_against_measurements": {"summary": "Against measurements on dense films and bulk glasses of oxides and oxynitrides, this method's mean error, and its root-mean-square error in a change, were: density 1% low and 5% (45 cases); Young's modulus 18% low and 21% (29 cases); index 1% high and 3% (34 cases); dielectric constant κ 3% low and 37% (76 cases); Tauc gap 13% low and 23% (31 cases, and 1 with no value). Over amorphous materials of all sorts, they were 1% high and 2% for 50 bond lengths, and 1% high and 13% for 53 coordination numbers. No formation energy or thermal conductivity was compared.", "properties": {"density": {"bar": "met", "least_change_taken_as_resolved": "12%"}, "Young's modulus": {"bar": "missed, with an error in a change of 21% (23% among films), against a bar of 11% and 64% for predicting no change", "least_change_taken_as_resolved": "26%"}, "refractive index": {"bar": "missed, with an error in a change of 4.1% among films, against a bar of 3.5% and 19% for predicting no change", "least_change_taken_as_resolved": "7%"}, "dielectric constant κ": {"bar": "missed, with an error in a change of 37% (45% among films), against a bar of 15% and 90% for predicting no change", "least_change_taken_as_resolved": "57%"}, "Tauc gap": {"bar": "missed, with an error in a change of 23%, against a bar of 9% and 39% for predicting no change", "least_change_taken_as_resolved": "26%"}, "mean bond length": {"bar": "missed, with an error in a change of 2.7% among films, against a bar of 2% and 22% for predicting no change", "least_change_taken_as_resolved": "4%"}, "mean coordination number": {"bar": "missed, with an error in a change of 13% (15% among films), against a bar of 10% and 69% for predicting no change", "least_change_taken_as_resolved": "17%"}}}, "known_limit": "In the comparison with measurements, five of nine films with much La or Zr had a calculated κ of 1.6 to 1.8 times the measured one, though two of LaLuO₃ had a third too little. So a rise in κ that comes from adding either may not be real.", "atoms_in_the_cell": {"Hf": 19, "La": 4, "O": 66, "Zr": 11}, "density_g_per_cm3": 7.864, "youngs_modulus_gpa": 161.964, "mean_coordination": 6.618, "mean_bond_length_angstrom": 2.164, "formation_energy_ev_per_atom": -3.735, "static_dielectric_constant": 24.058, "refractive_index": 2.134, "tauc_gap_ev": 5.187, "bulk_modulus_gpa": 137.01, "shear_modulus_gpa": 62.152, "electronic_dielectric_constant": 4.413, "hse06_gap_between_levels_at_gamma_ev": 4.589, "failures": [], "structure_from_the_learned_potential": {"cubic_cell_side_angstrom": 10.887, "positions_angstrom": {"Hf": [[3.35, 5.576, 5.4], [5.486, 0.286, 2.731], [5.556, 2.861, 7.583], [9.374, 6.899, 4.593], [6.591, 5.508, 5.001], [10.099, 9.759, 9.666], [3.792, 9.356, 10.734], [10.454, 10.468, 5.183], [6.854, 8.144, 10.187], [2.15, 3.101, 7.542], [4.024, 1.701, 10.377], [5.797, 7.245, 2.343], [3.772, 1.762, 5.058], [4.687, 7.93, 7.774], [4.532, 4.985, 10.198], [1.845, 10.766, 8.036], [0.601, 3.731, 4.407], [1.057, 4.104, 0.166], [7.292, 5.862, 8.093]], "La": [[6.933, 10.546, 7.702], [0.805, 0.739, 1.381], [8.481, 9.578, 2.728], [1.641, 7.292, 2.832]], "O": [[0.596, 0.27, 9.876], [5.111, 5.258, 3.616], [6.191, 4.692, 6.805], [5.284, 8.291, 0.66], [3.927, 10.779, 4.189], [7.275, 3.809, 3.965], [9.681, 2.509, 3.957], [2.588, 5.373, 10.501], [7.906, 9.847, 9.882], [0.761, 6.461, 8.428], [3.782, 3.379, 8.845], [10.173, 7.823, 10.429], [3.975, 7.673, 3.022], [0.696, 3.804, 8.877], [5.612, 1.409, 9.04], [0.008, 6.805, 5.945], [10.174, 3.46, 6.292], [10.843, 10.482, 3.289], [5.576, 9.277, 6.338], [6.338, 4.138, 9.259], [9.678, 10.339, 0.718], [7.239, 0.684, 3.811], [4.206, 0.284, 1.025], [0.596, 3.488, 2.167], [9.897, 4.494, 0.283], [9.234, 8.935, 5.009], [3.186, 9.192, 7.157], [5.714, 1.715, 5.878], [8.637, 2.267, 9.645], [5.371, 5.635, 1.054], [9.373, 0.012, 8.168], [4.791, 3.273, 0.534], [1.868, 2.2, 4.582], [9.72, 1.842, 1.251], [9.193, 0.894, 5.917], [7.918, 5.068, 1.624], [3.214, 7.884, 9.461], [5.911, 9.207, 3.331], [3.164, 6.476, 7.232], [0.9, 8.958, 8.678], [2.159, 2.412, 0.065], [0.998, 9.821, 6.297], [8.349, 5.986, 6.179], [7.625, 2.321, 7.203], [10.02, 5.151, 3.71], [5.354, 9.299, 9.209], [7.884, 6.262, 10.127], [3.877, 3.66, 6.107], [4.898, 2.259, 3.223], [2.063, 8.732, 0.764], [7.39, 2.747, 1.135], [7.394, 6.931, 3.807], [5.422, 6.47, 9.111], [6.887, 10.862, 1.332], [8.933, 4.669, 8.488], [0.79, 1.543, 7.483], [7.171, 7.868, 8.055], [7.689, 7.88, 1.237], [9.977, 7.601, 2.693], [5.086, 6.855, 5.653], [3.214, 1.321, 7.03], [0.686, 6.173, 0.946], [2.516, 7.676, 5.045], [1.506, 4.56, 6.277], [2.074, 5.188, 3.885], [3.183, 0.024, 9.541]], "Zr": [[8.003, 4.097, 10.44], [9.301, 3.551, 2.322], [4.327, 8.848, 4.81], [9.39, 6.583, 0.964], [1.399, 7.289, 10.191], [7.803, 2.094, 5.053], [8.238, 0.909, 0.245], [1.569, 7.815, 6.971], [9.621, 2.032, 7.801], [10.521, 5.18, 7.335], [5.852, 3.866, 2.223]]}}, "structure_relaxed_by_dft": {"cubic_cell_side_angstrom": 10.825, "positions_angstrom": {"Hf": [[3.597, 5.67, 5.047], [5.463, 0.332, 2.787], [5.846, 2.487, 7.874], [9.226, 6.945, 4.484], [6.728, 5.152, 5.123], [10.022, 9.676, 9.585], [3.757, 9.336, 10.578], [0.295, 0.77, 4.992], [6.805, 8.193, 10.156], [2.168, 3.182, 7.434], [3.99, 1.708, 10.452], [5.884, 7.383, 2.421], [3.893, 1.99, 5.017], [4.571, 7.846, 7.734], [4.491, 4.982, 10.222], [1.833, 10.804, 7.864], [0.795, 3.869, 4.019], [0.99, 4.113, 0.037], [7.115, 5.802, 8.026]], "La": [[7.571, 9.797, 6.779], [0.755, 0.835, 1.24], [8.748, 10.024, 2.974], [1.536, 7.484, 2.664]], "O": [[0.403, 0.568, 9.466], [5.12, 4.822, 3.958], [6.838, 3.909, 6.723], [5.174, 8.292, 0.723], [3.872, 0.095, 4.234], [7.465, 3.587, 3.888], [10.001, 2.523, 4.144], [2.536, 5.348, 10.257], [7.892, 9.86, 9.803], [0.708, 6.422, 8.152], [3.865, 3.276, 8.809], [10.036, 7.742, 10.299], [4.191, 7.22, 3.728], [0.638, 3.703, 8.803], [5.853, 1.43, 9.621], [10.81, 6.782, 5.706], [9.435, 3.178, 6.644], [0.275, 10.587, 3.29], [5.474, 8.856, 6.194], [6.269, 4.149, 9.204], [9.705, 10.351, 0.617], [7.097, 0.725, 3.984], [4.115, 0.254, 1.077], [0.593, 3.316, 2.0], [9.788, 4.422, 0.449], [8.659, 8.747, 4.969], [3.116, 9.3, 7.001], [5.669, 1.811, 5.935], [8.795, 2.32, 9.754], [5.189, 5.693, 1.268], [9.474, 10.525, 7.886], [4.646, 3.353, 0.641], [1.849, 2.121, 4.434], [9.282, 1.553, 1.72], [9.2, 0.561, 5.501], [7.783, 5.02, 1.655], [3.142, 7.832, 9.304], [5.615, 9.201, 3.342], [3.063, 6.79, 6.629], [0.903, 8.955, 8.572], [2.117, 2.45, 0.06], [0.837, 10.048, 6.178], [8.423, 5.89, 6.168], [7.606, 1.46, 7.439], [9.999, 5.108, 3.53], [5.283, 9.199, 9.134], [7.661, 6.258, 10.232], [3.572, 3.829, 5.972], [4.86, 2.291, 3.183], [1.986, 8.738, 0.647], [7.213, 2.749, 1.053], [7.258, 6.622, 3.806], [5.346, 6.476, 9.126], [6.863, 10.705, 1.451], [8.858, 4.903, 8.605], [0.787, 1.637, 7.052], [7.341, 7.798, 8.105], [7.643, 7.941, 1.347], [9.952, 7.682, 2.678], [5.555, 6.169, 6.444], [3.196, 1.419, 6.97], [0.657, 6.149, 0.828], [2.08, 8.337, 4.685], [1.031, 4.265, 6.093], [2.16, 5.34, 3.706], [3.102, 0.12, 9.479]], "Zr": [[7.96, 4.144, 10.423], [9.117, 3.442, 2.417], [4.022, 9.029, 4.864], [9.269, 6.595, 1.0], [1.317, 7.219, 9.919], [7.879, 2.106, 5.387], [7.938, 0.858, 0.166], [1.331, 8.014, 6.639], [9.719, 1.738, 8.033], [10.259, 5.092, 7.15], [5.842, 3.901, 2.212]]}}, "run_times": ["melt and quench on the learned potential PET-MAD-S 1.6 (with VASP's single points, to correct its pressure), 6 runs (98 to 100 atoms): 7,110 to 9,488 s each on 4 vCPUs (AMD EPYC).", "r²SCAN+rVV10 relaxation in VASP, 6 runs (98 to 100 atoms): 499 to 4,974 s each on 16 vCPUs (AMD EPYC, Intel Xeon).", "r²SCAN response to a field in VASP, 4 runs (100 atoms): 1,990 to 4,044 s each on 16 vCPUs (AMD EPYC).", "r²SCAN+rVV10 force constants in VASP, 4 runs (100 atoms): 772 to 1,202 s each on 16 vCPUs (AMD EPYC).", "r²SCAN+rVV10 elastic constants in VASP, 6 runs (98 to 100 atoms): 1,135 to 3,195 s each on 16 vCPUs (AMD EPYC, Intel Xeon).", "HSE06 levels in VASP, 4 runs (100 atoms): 227 to 382 s each on 16 vCPUs (AMD EPYC, Intel Xeon).", "r²SCAN optical spectrum in VASP, 4 runs (100 atoms): 720 to 1,293 s each on 16 vCPUs (AMD EPYC, Intel Xeon)."]}